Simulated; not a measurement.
{"formula": "CrPd3Au12", "space_group": "P4/mmm", "property": "magnetic ground state among collinear orders", "method": {"name": "r²SCAN", "program": "dft", "known_error": "On metals of V to Ni other than oxides and halides in our tests, it told rightly whether a magnet has a net moment or is an antiferromagnet in 82 of 96, made strong magnets' net moments 14% too large on average, and gave moments to 13 of 22 that have no magnetic order. Its competing phases and elements may have used any of our builds. Put on one zero, their energies agreed within 0.13 meV per atom in nine of ten, but about one magnetic run in fifty ended in another state."}, "notes": ["The moments are spins alone, and a site's is that within a sphere whose radius is about 0.4 of its atom's shortest bond.", "A label such as Pd2 counts that element's sites, in the structure's order.", "The values with spin–orbit coupling rest on a further run, with no atom moved and the spins started along c. All the others leave it out.", "r²SCAN puts the magnetic metals Cr, Fe and Co too low in energy beside many of their compounds, so one that has been made can seem unstable, most of all where that element is among its competing phases.", "Plain r²SCAN's moments in the antiferromagnetic metals that we tested were about right where the measured ones are large, but 1 to 2 μB too high where those are about 2 μB or less. Plain r²SCAN also gives moments, small or large, to many metals that have no magnetic order."], "caution": "Some of these results are doubtful; see the notes after them.", "values": {"magnetic_order": "antiferromagnetic", "kind_of_order_is_decided_in_this_method": true, "net_moment_μB_per_formula_unit": 0.0, "site_moments_μB": {"Cr": [3.88, -3.88], "Pd2": [0.05, -0.05]}, "with_spin_orbit": {"sizes_of_spin_moments_μB": {"Cr": 3.84}}, "without_it_on_the_same_k_points": {"sizes_of_spin_moments_μB": {"Cr": 3.86}}, "list_of_orders": [{"order": "the ground state's order (spins opposed in all of the Cr–Cr pairs at 4.07 Å and none at 16.29 Å)", "energy_meV_per_magnetic_atom": -36}, {"order": "spins opposed in all of the Cr–Cr pairs at 4.07 Å and all at 16.29 Å", "energy_meV_per_magnetic_atom": -19.5}, {"order": "spins opposed in none of the Cr–Cr pairs at 4.07 Å and all at 16.29 Å", "energy_meV_per_magnetic_atom": -1.3}, {"order": "parallel spins", "energy_meV_per_magnetic_atom": 0}]}, "structure": {"cell": {"a": 4.073, "c": 16.289}, "sites": [["Cr", "1a", 0, 0, 0], ["Pd", "1b", 0, 0, 0.5], ["Pd", "2g", 0, 0, 0.2511], ["Au", "1c", 0.5, 0.5, 0], ["Au", "1d", 0.5, 0.5, 0.5], ["Au", "2h", 0.5, 0.5, 0.2507], ["Au", "4i", 0, 0.5, 0.1253], ["Au", "4i", 0, 0.5, 0.3755]], "relaxed_in": "r²SCAN", "starting_structure": "a calculated one from the Alexandria database"}, "ground_state": {"method": "r²SCAN", "program": "dft", "energy_above_hull_meV_per_atom": 10}, "notes_on_the_results": {"notes": ["By their coarse meshes of k-points, the list's energies can be several meV off.", "Spins are opposed in all of the Cr–Cr pairs at 4.07 Å and in none at 5.76 Å. The spins form alternating (110) layers, 2.9 Å apart.", "This is the lowest state found from six collinear starts. The list's distances and energies, per Cr, are from rougher runs with fewer k-points, on the structure relaxed from parallel spins. With the full k-points, and relaxed only where that promised a gain, this state lies 48 meV per Cr below parallel spins. Relaxing this order promised next to no gain, so its structure is the one to which the parallel start relaxed. The list leaves out further states, from +28 up."]}}